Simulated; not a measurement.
{"reaction": "AlMeCl2(NH2Me) → AlMeCl2 + MeNH2", "what": "Loss of NH2Me from dichloro(methyl)(methylamine)aluminium as a neutral molecule, in the gas", "ligands": {"Me": "methyl", "NH2Me": "methylamine"}, "about": "Each species is calculated as one uncharged molecule in vacuum, in its lowest form found, whatever its form in a real solid, liquid or vapour. Molecules are chosen to fill series, and some have never been made.", "series": ["Loss of L from AlMeCl2L as a neutral molecule, in the gas"], "method": {"program": "The DFT code, in Gaussian basis sets, with all electrons and scalar relativity (X2C).", "structures": "Shapes, conformers and spins were searched with the learned potential OrbMol-v2. The lowest few of each spin were then relaxed in PBE0-D3(BJ), which also gave the harmonic vibrations. That used x2c-TZVPPall on C and H, and the energies' basis on other atoms.", "energies": "Single points on those structures, each with a search for lower electronic states, in x2c-TZVPPall (quadruple zeta from K on) with added diffuse functions, and with no counterpoise correction. Open shells are unrestricted, and so is a singlet where that lowers it. Each species has the spin that is lowest in ωB97M-V, which is the main method. ωB97M(2) is a double hybrid.", "CCSD(T)": "On restricted Hartree–Fock orbitals, in x2c-TZVPPall, plus MP2's change on going to x2c-QZVPPall with added diffuse functions. Hf to Hg instead have cc-pwCVTZ-PP and cc-pwCVQZ-PP, with core potentials. The valence is correlated, with any shells just under it, and the rest is frozen. It isn't extrapolated to a complete basis.", "thermal_terms": "An ideal gas at 1 bar, of rigid rotors with PBE0-D3(BJ)'s unscaled harmonic vibrations. The entropy of modes under about 100 cm⁻¹ is damped by Grimme's formula. Only one conformer counts, so entropies and free energies of floppy molecules are rough. All the methods share these terms, and the spin–orbit shift.", "charges_and_bond_orders": "Intrinsic charges and spin populations come from the DFT code's own form of intrinsic atomic orbitals, and bond orders are Wiberg–Mayer indices in similar orbitals.", "spin_orbit_coupling": "Only degenerate radicals' first-order lowering is counted, from their PBE0 orbitals, or for a free atom from the DFT code's built-in PBE atom."}, "check_against_measurements": "On 25 measured binding enthalpies of neutral ligands (mostly CO on transition metals, and amines and ethers on group 13), ωB97M-V is off by a mean of 13 kJ/mol (12%), and misses the marks that were set beforehand. Its changes between like molecules are 52% off, and 23 of the 27 clear ones have the right sign. The other methods' mean errors are PBE0-D3(BJ) 14% (a miss), r²SCAN-D4 17% (a miss), ωB97M(2) 27% (a miss), CCSD(T) 9.9% on 18. CCSD(T)'s leaves out 2 cases with a free Cu atom or opposed spins, withheld by a rule made after this check showed that such values can be far off.", "check_of_the_search": "Of 139 random reactions that were searched again, with 2.5 times the effort and other random starts, 0 of 263 species and 2 of 32 saddles came out over 4 kJ/mol lower. The largest fall in a barrier was 41 kJ/mol (13%). The reaction enthalpies moved by a mean of 0.1 kJ/mol (0.04%). That leaves out 1 whose repeat hadn't ended.", "products_less_reactants": {"enthalpy_at_298_K_kJ_per_mol": {"ωB97M-V": 148.3, "PBE0-D3(BJ)": 150.0, "r²SCAN-D4": 150.6, "ωB97M(2)": 149.2, "CCSD(T)": 149.6}, "agreement": "The 5 values agree on its sign. They span 2 kJ/mol, or 2% of ωB97M-V's.", "its_parts_kJ_per_mol": {"ωB97M-V electronic energy": 157.7, "spin–orbit shift": 0.0, "PBE0-D3(BJ) zero-point energy": -11.2, "heating to 298 K": 1.8}, "PBE0-D3(BJ)_entropy_at_298_K_J_per_mol_K": 167, "ωB97M-V_Gibbs_energy_at_1_bar_kJ_per_mol": {"298 K": 99, "500 K": 64, "700 K": 31}, "D3(BJ)_dispersion's_part_of_PBE0's_value_kJ_per_mol": 13.8}, "the_broken_bond_in_PBE0-D3(BJ)": {"ligand": "NH2Me", "distances_Å": {"Al–N": 2.01}, "bond_order": 0.41, "relaxed_force_constant_N_per_m": 137, "ligand's_intrinsic_charge_e": 0.26, "ligand's_Bader_charge_e": 0.03, "electronic_energy_to_part_the_unrelaxed_fragments_kJ_per_mol": 188, "their_relaxation_afterwards_kJ_per_mol": {"the rest": -27, "the ligand": -2}}, "ceilings_on_the_rate": {"method": "A rough ceiling, as no path was searched: the equilibrium constant, times the rate at which the two products would rejoin if every collision of hard spheres 5 Å across did so, and at most kT/h. A barrier to rejoining, a change of spin or the need to line up makes the real rate lower, perhaps by powers of ten. It's the forward rate alone, in the high-pressure limit, so a small molecule at a reactor's pressure can be far slower, and a surface far faster. The rates aren't checked against measurements, and an error of 10 kJ/mol changes one 8-fold at 300 °C. The methods share their entropies, whose error can be tenfold too, and isn't in the spread.", "200 °C": {"log10_of_the_rate_per_s": {"ωB97M-V": 2.3, "PBE0-D3(BJ)": 2.1, "r²SCAN-D4": 2.0, "ωB97M(2)": 2.2, "CCSD(T)": 2.2}, "spread_across_methods_in_powers_of_ten": 0.2, "in_ωB97M-V": {"set_by": "the products' parting", "ΔH_kJ_per_mol": 147, "log10_of_the_prefactor_of_exp(−ΔH/RT)_per_s": 18.5}}, "300 °C": {"log10_of_the_rate_per_s": {"ωB97M-V": 5.1, "PBE0-D3(BJ)": 5.0, "r²SCAN-D4": 4.9, "ωB97M(2)": 5.0, "CCSD(T)": 5.0}, "spread_across_methods_in_powers_of_ten": 0.2, "in_ωB97M-V": {"set_by": "the products' parting", "ΔH_kJ_per_mol": 145, "log10_of_the_prefactor_of_exp(−ΔH/RT)_per_s": 18.4}}, "400 °C": {"log10_of_the_rate_per_s": {"ωB97M-V": 7.1, "PBE0-D3(BJ)": 7.0, "r²SCAN-D4": 6.9, "ωB97M(2)": 7.0, "CCSD(T)": 7.0}, "spread_across_methods_in_powers_of_ten": 0.2, "in_ωB97M-V": {"set_by": "the products' parting", "ΔH_kJ_per_mol": 144, "log10_of_the_prefactor_of_exp(−ΔH/RT)_per_s": 18.3}}}, "species": [{"species": "AlMeCl2(NH2Me)", "name": "dichloro(methyl)(methylamine)aluminium", "formula": "C2H8AlCl2N", "spin": "singlet", "starts_relaxed": {"by the learned potential": 40, "by DFT, until clearly higher": 2}, "in_PBE0-D3(BJ)": {"bonds_to_the_centre": [{"ligand": "Me", "count": 1, "distances_Å": {"Al–C": 1.944}, "bond_order": 0.79, "relaxed_force_constant_N_per_m": 237, "ligand's_intrinsic_charge_e": -0.4}, {"ligand": "Cl", "count": 2, "distances_Å": {"Al–Cl": 2.14}, "bond_order": 0.82, "relaxed_force_constant_N_per_m": 205, "ligand's_intrinsic_charge_e": -0.44}, {"ligand": "NH2Me", "count": 1, "distances_Å": {"Al–N": 2.01}, "bond_order": 0.41, "relaxed_force_constant_N_per_m": 137, "ligand's_intrinsic_charge_e": 0.26}], "angles_degrees": {"C–Al–Cl": [117, 118], "C–Al–N": [108], "Cl–Al–Cl": [114], "Cl–Al–N": [97, 98]}, "centre's_charge_e": {"intrinsic": 1.02, "Bader": 2.4}, "dipole_moment_D": 6.17, "highest_filled_level_eV": -7.91, "orbital_gap_eV": 7.1, "zero_point_energy_kJ_per_mol": 281.5, "entropy_at_298_K_J_per_mol_K": 417, "strongest_harmonic_infrared_bands_[cm⁻¹,km/mol]": [[508, 92], [666, 59], [686, 85], [711, 129], [1060, 118]], "atoms_Å": "Al 0.000 0.000 0.000; C -0.041 -1.257 1.482; H 0.683 -0.999 2.261; H -1.027 -1.252 1.955; H 0.154 -2.284 1.164; Cl -0.953 -0.595 -1.821; Cl -0.218 2.079 0.455; C 2.503 -1.225 -1.000; N 1.892 0.076 -0.676; H 2.544 -1.830 -0.097; H 3.508 -1.110 -1.405; H 1.872 -1.731 -1.728; H 1.857 0.663 -1.505; H 2.455 0.583 0.000"}}, {"species": "AlMeCl2", "name": "dichloro(methyl)aluminium", "formula": "CH3AlCl2", "spin": "singlet", "starts_relaxed": {"by the learned potential": 24, "by DFT, until clearly higher": 3}, "in_PBE0-D3(BJ)": {"bonds_to_the_centre": [{"ligand": "Me", "count": 1, "distances_Å": {"Al–C": 1.927}, "bond_order": 0.84, "relaxed_force_constant_N_per_m": 249, "ligand's_intrinsic_charge_e": -0.35}, {"ligand": "Cl", "count": 2, "distances_Å": {"Al–Cl": 2.09}, "bond_order": 0.95, "relaxed_force_constant_N_per_m": 259, "ligand's_intrinsic_charge_e": -0.37}], "angles_degrees": {"C–Al–Cl": [121, 122], "Cl–Al–Cl": [116]}, "centre's_charge_e": {"intrinsic": 1.09, "Bader": 2.35}, "dipole_moment_D": 2.06, "highest_filled_level_eV": -8.89, "orbital_gap_eV": 7.95, "zero_point_energy_kJ_per_mol": 101.7, "entropy_at_298_K_J_per_mol_K": 343, "strongest_harmonic_infrared_bands_[cm⁻¹,km/mol]": [[421, 20], [569, 106], [664, 36], [701, 89], [720, 125]], "atoms_Å": "Al 0.000 0.000 0.000; C -1.059 0.596 1.495; H -0.999 -0.094 2.337; H -2.108 0.681 1.201; H -0.736 1.586 1.824; Cl 0.456 1.287 -1.582; Cl 0.739 -1.949 -0.143"}}, {"species": "MeNH2", "name": "methylamine", "formula": "CH5N", "smiles": "CN", "spin": "singlet"}], "run_times": ["search over shapes, conformers and spins, with the learned potential OrbMol-v2, 3 runs (7 to 14 atoms): 12 to 75 s each on 4 vCPUs (AMD EPYC, Intel Xeon).", "PBE0-D3(BJ) relaxations and vibrations, in the DFT code (14 atoms): 106 s on 8 vCPUs (AMD EPYC).", "single points in four functionals, with PBE0's charges and bond orders, in the DFT code (14 atoms): 55 s on 8 vCPUs (AMD EPYC).", "PBE0-D3(BJ) relaxations and vibrations, in the DFT code, 2 runs (7 atoms): 18 to 74 s each on 4 vCPUs (AMD EPYC).", "single points in four functionals, with PBE0's charges and bond orders, in the DFT code, 2 runs (7 atoms): 11 to 30 s each on 4 vCPUs (AMD EPYC).", "CCSD(T) in a triple-zeta basis, and MP2 in a quadruple-zeta one, in the DFT code (14 atoms): 78 s on 16 vCPUs (AMD EPYC).", "CCSD(T) in a triple-zeta basis, and MP2 in a quadruple-zeta one, in the DFT code (7 atoms): 20 s on 8 vCPUs (AMD EPYC).", "CCSD(T) in a triple-zeta basis, and MP2 in a quadruple-zeta one, in the DFT code (7 atoms): 5 s on 4 vCPUs (AMD EPYC).", "PBE0-D3(BJ) single points of the two unrelaxed fragments, in the DFT code (7 atoms): 8 s on 4 vCPUs (AMD EPYC)."]}